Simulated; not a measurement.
{"property": "hyperfine couplings of a paramagnetic defect, as ESR and ENDOR would see them", "host": "wurtzite GaN", "formula": "GaN", "defect": "Ga on a site of N", "symbol": "Ga_N", "charge": 3, "spin_S": "1/2", "method": "Every coupling is calculated by DFT, and not measured, in the plane-wave PAW program VASP 6.6.1 (a patched build), with the tensors as in Szász, Hornos, Marsman and Gali (Phys. Rev. B 88, 075202). Each is under its method's name: the screened hybrid HSE06; DD-PBE0, an unscreened hybrid with a share of 1/ε∞ = 0.184 of exact exchange (with ε∞ from r²SCAN in our DFT code); the meta-GGA r²SCAN; or the GGA PBEsol. With less exact exchange a trapped carrier tends to spread further. The cell has 156 sites, on r²SCAN's lattice from our DFT code, with one mean-value k-point, a cutoff of 405 eV and the PAW files Ga_d_GW and N. The starting structure and the spin came from an earlier search over sites, shapes and spins, in r²SCAN and HSE06 in our DFT code. HSE06 relaxed it at that spin, aiming at forces under 0.05 eV/Å. Each method was then made self-consistent at that one structure and spin, from HSE06's orbitals. To show the one k-point's error, which is probably smaller in the hybrids, PBEsol was also run on a 2×2×2 Monkhorst–Pack mesh. The contact term includes VASP's perturbative term for the core's polarisation at N, which VASP finds with a GGA's potential in every method. It leaves out the frozen core's polarisation at Ga. The calculation is scalar-relativistic, with no spin–orbit coupling, and so has no g shift and no orbital term. It has no vibrations either. Nuclear spins, moments and abundances are from EasySpin's table, after Stone (IAEA INDC(NDS)-0658 and 0650).", "lab_check": "For nuclei other than transition-metal guests' own, the method passed its check against 73 measured couplings of 45 centres: HSE06's median error in a coupling's size was 7%, with 65 within 30%. DD-PBE0's was 7%, r²SCAN's 10% and PBEsol's 19%. HSE06's median error in 16 measured quadrupole couplings' sizes was 8%, and 58 of 71 centres had the point group of their source's model. Signs weren't checked, and many of the measured values were read from abstracts or from others' tables. Another 8 measured centres have no finished calculation.", "known_error": "In tests in HSE06 on a few centres, the largest coupling of the atom with the most spin changed by up to 7% in a cell twice as large (5 centres, in SiC, AlN, Si₃N₄ and HfO₂), by up to 3% with a higher cutoff and finer grids (9 centres), and by under 1% when relaxed further (10). In the first two of those tests, weaker couplings changed by up to 11% and 6%. All of those were at the Γ point. For five more centres in smaller cells of InGaZnO₄, In₂O₃ and ZnO, three of them at a mean-value point, the higher cutoff and finer grids changed none by over 4%. In narrower gaps the spin reaches further, and the errors are larger: for Se⁺ in Si, in PBEsol, 512 sites on a mesh changed the nearest Si's coupling by about 20%, and a weaker one by over a factor of two. Each PAW file was tested on a few small radicals or free ions, against all-electron X2C in PySCF in the same functional, with the coupling's operator by our own code. Each isotope below has VASP's error in a for the worst test with s-like spin, and for the worst with pure p or d spin, whose a comes from polarisation alone, where there was such a test. Those errors are percentages of the all-electron HSE06 value, and a positive one lies on the side away from zero. With p or d spin, much of r²SCAN's and PBEsol's difference from HSE06 in a is this error in the core's treatment, so b and the atoms' spins compare the functionals more fairly. The field gradients weren't tested in that way. Quadrupole couplings of B, Zn, Ga, Ge and In may be somewhat off. Searching 47 defects again, with three times the random moves, found a state that was over 0.1 eV lower at 5 of their 154 stable charges (3%), all in oxides.", "definitions": "Couplings are for H = S·A·I, with the state's whole spin S, and include the sign of the isotope's magnetic moment. The isotropic part a is the contact term. The axial part b is half of the dipolar principal value of largest size, so an axial tensor has a + 2b along its axis and a − b across it. At g = 2, 28.0 MHz splits a line by 1 mT. Vzz is the electric field gradient's principal value of largest size, and η is |Vxx − Vyy|/|Vzz|. In the methods other than HSE06, b and Vzz are from the principal values whose axes lie nearest to HSE06's. An atom's spin is the net spin, in electrons, of all the space that is nearer to it than to any other atom, so a vacancy's is shared among its neighbours. The parts by angular momentum are those within its PAW sphere, which misses much of a diffuse orbital and can take in some of a neighbour's. Places are in Å from the defect's middle. They and the axes are in the Cartesian frame of the primitive cell below. A small v is a vacancy.", "notes": ["In the search this charge was never the lowest, at any Fermi level in the gap, so it would be seen only out of equilibrium, as after light or irradiation."], "structure_in_HSE06": {"in_words": "One Ga lies between the sites, with 2 N at 2.13 Å and 3 Ga at 2.38 to 2.39 Å. A 4-fold site of N is empty, 1.24 Å from the Ga. A host's atom between the sites, with an empty site beside it, has sometimes just swung aside, with its bonds whole.", "atoms_as_element_x_y_z_spin": ["Ga 0.00 0.60 -0.17 0.33", "N -1.52 2.05 0.15 0.01", "N 1.52 2.05 0.15 0.01", "Ga 0.00 -2.62 0.89 0.03", "Ga 0.00 -0.59 -2.23 0.11", "Ga -2.02 0.38 1.09 0.06", "Ga 2.02 0.38 1.10 0.06"]}, "spin_on_all_atoms_by_element": {"HSE06": {"Ga": 0.65, "N": 0.35}, "DD-PBE0": {"Ga": 0.64, "N": 0.36}, "r²SCAN": {"Ga": 0.62, "N": 0.37}, "PBEsol": {"Ga": 0.62, "N": 0.38}, "PBEsol on the mesh": {"Ga": 0.62, "N": 0.38}}, "isotopes": {"⁶⁹Ga": {"I": "3/2", "γ/2π_MHz/T": 10.248, "Q_barn": 0.171, "natural_abundance_percent": 60.108, "tests_on_radicals": {"with s-like spin": {"all_electron_a_in_HSE06_MHz": 1783, "VASP's_error_percent": {"HSE06": -1, "r²SCAN": -3, "PBEsol": 0}}, "with pure p spin": {"all_electron_a_in_HSE06_MHz": -310, "VASP's_error_percent": {"HSE06": 22, "r²SCAN": 31, "PBEsol": 5}}, "VASP's_error_in_b_in_HSE06_percent": -2}}, "¹⁴N": {"I": "1", "γ/2π_MHz/T": 3.078, "Q_barn": 0.02044, "natural_abundance_percent": 99.632, "tests_on_radicals": {"with s-like spin": {"all_electron_a_in_HSE06_MHz": 127, "VASP's_error_percent": {"HSE06": 2, "r²SCAN": 13, "PBEsol": 5}}, "with pure p spin": {"all_electron_a_in_HSE06_MHz": 26.2, "VASP's_error_percent": {"HSE06": 6, "r²SCAN": 67, "PBEsol": 22}}, "VASP's_error_in_b_in_HSE06_percent": 3}}}, "about_the_shells": "No symmetry was imposed on the runs. The approximate point group has those of the crystal's operations that keep the nearby atoms within 0.07 Å (0.2 Å in a flexible network, if its bonds match), and the main spins and their couplings within 15%, in HSE06 or on a mesh if one was run. Spins and tensors are averaged over it, since the supercell and its k-point often have less symmetry than the defect. Where they split like nuclei by more than that, the group found is too low. A shell is the nuclei of one element that lie about as far from the defect's middle and whose principal values match within about 5% of the largest, by symmetry or by chance. Its values are their mean, and its place, neighbours and axis are those of one of them. Only the defect's own atoms, those with the most spin and the most strongly coupled are given, and none that lies nearly as close to the defect's image in the next cell. The values are for one frozen structure, whose spin can be gathered on fewer atoms than ESR finds. A real centre that hops or tunnels between like distortions shows their average, and one on another of the host's sites may differ.", "approximate_point_group": "Cs", "shells": [{"nucleus": "⁶⁹Ga", "count": 1, "role": "the defect's own and the one with the most spin in HSE06", "place_Å": "0.00 0.60 -0.17", "neighbours": "2 N at 2.13 Å and 3 Ga at 2.38 to 2.39 Å", "spin_on_each_atom": {"HSE06": 0.328, "DD-PBE0": 0.32, "r²SCAN": 0.315, "PBEsol": 0.292, "PBEsol on the mesh": 0.292}, "spin_in_its_sphere_in_HSE06": {"s": 0.027, "p": 0.21, "d": 0.004}, "isotropic_a_MHz": {"HSE06": 427, "DD-PBE0": 422, "r²SCAN": 469, "PBEsol": 498, "PBEsol on the mesh": 493}, "axial_b_MHz": {"HSE06": 126, "DD-PBE0": 123, "r²SCAN": 125, "PBEsol": 111, "PBEsol on the mesh": 111}, "principal_values_in_HSE06_MHz": [678, 302, 301], "axis_of_b_in_HSE06": "0.00 -0.04 1.00", "quadrupole_coupling_eQVzz/h_MHz": {"HSE06": 33.0, "DD-PBE0": 31.8, "r²SCAN": 31.3, "PBEsol": 27.4, "PBEsol on the mesh": 27.4}, "η_in_HSE06": 0.93}, {"nucleus": "⁶⁹Ga", "count": 1, "place_Å": "0.00 -0.59 -2.23", "from_the_nearest_atom_with_the_most_spin_Å": 2.38, "neighbours": "3 N at 1.88 to 1.93 Å and 1 Ga at 2.38 Å", "spin_on_each_atom": {"HSE06": 0.111, "DD-PBE0": 0.109, "r²SCAN": 0.106, "PBEsol": 0.101, "PBEsol on the mesh": 0.101}, "spin_in_its_sphere_in_HSE06": {"s": 0.007, "p": 0.06, "d": 0.018}, "isotropic_a_MHz": {"HSE06": 104, "DD-PBE0": 105, "r²SCAN": 96.4, "PBEsol": 124, "PBEsol on the mesh": 128}, "axial_b_MHz": {"HSE06": 45.6, "DD-PBE0": 44.6, "r²SCAN": 45.0, "PBEsol": 40.1, "PBEsol on the mesh": 40.1}, "principal_values_in_HSE06_MHz": [196, 58.9, 58.6], "axis_of_b_in_HSE06": "0.00 0.21 0.98", "quadrupole_coupling_eQVzz/h_MHz": {"HSE06": 53.4, "DD-PBE0": 52.9, "r²SCAN": 51.7, "PBEsol": 50.9, "PBEsol on the mesh": 50.9}, "η_in_HSE06": 0.26}, {"nucleus": "⁶⁹Ga", "count": 2, "place_Å": "-2.02 0.38 1.09", "from_the_nearest_atom_with_the_most_spin_Å": 2.39, "neighbours": "3 N at 1.85 to 1.99 Å and 1 Ga at 2.39 Å", "spin_on_each_atom": {"HSE06": 0.06, "DD-PBE0": 0.059, "r²SCAN": 0.059, "PBEsol": 0.058, "PBEsol on the mesh": 0.058}, "spin_in_its_sphere_in_HSE06": {"s": 0.003, "p": 0.026, "d": 0.004}, "isotropic_a_MHz": {"HSE06": 50.5, "DD-PBE0": 50.6, "r²SCAN": 56.4, "PBEsol": 56.9, "PBEsol on the mesh": 59.7}, "axial_b_MHz": {"HSE06": 17.3, "DD-PBE0": 17.4, "r²SCAN": 17.9, "PBEsol": 17.3, "PBEsol on the mesh": 17.2}, "principal_values_in_HSE06_MHz": [85.1, 33.6, 32.7], "axis_of_b_in_HSE06": "0.86 -0.38 -0.33", "quadrupole_coupling_eQVzz/h_MHz": {"HSE06": 76.0, "DD-PBE0": 75.0, "r²SCAN": 72.1, "PBEsol": 70.6, "PBEsol on the mesh": 70.8}, "η_in_HSE06": 0.7}, {"nucleus": "⁶⁹Ga", "count": 1, "place_Å": "0.00 -2.62 0.89", "from_the_nearest_atom_with_the_most_spin_Å": 3.38, "neighbours": "3 N at 1.89 Å", "spin_on_each_atom": {"HSE06": 0.034, "DD-PBE0": 0.036, "r²SCAN": 0.034, "PBEsol": 0.043, "PBEsol on the mesh": 0.042}, "spin_in_its_sphere_in_HSE06": {"s": 0.002, "p": 0.008, "d": 0.002}, "isotropic_a_MHz": {"HSE06": 28.4, "DD-PBE0": 32.4, "r²SCAN": 45.6, "PBEsol": 54.8, "PBEsol on the mesh": 55.4}, "axial_b_MHz": {"HSE06": 6.02, "DD-PBE0": 6.57, "r²SCAN": 6.62, "PBEsol": 8.46, "PBEsol on the mesh": 8.23}, "principal_values_in_HSE06_MHz": [40.4, 22.5, 22.3], "axis_of_b_in_HSE06": "0.00 0.97 -0.25", "quadrupole_coupling_eQVzz/h_MHz": {"HSE06": 89.8, "DD-PBE0": 88.9, "r²SCAN": 86.6, "PBEsol": 84.7, "PBEsol on the mesh": 84.2}, "η_in_HSE06": 0.01}, {"nucleus": "¹⁴N", "count": 2, "place_Å": "-1.66 0.33 -2.54", "from_the_nearest_atom_with_the_most_spin_Å": 2.91, "neighbours": "4 Ga at 1.93 to 1.96 Å", "spin_on_each_atom": {"HSE06": 0.097, "DD-PBE0": 0.096, "r²SCAN": 0.1, "PBEsol": 0.092, "PBEsol on the mesh": 0.092}, "spin_in_its_sphere_in_HSE06": {"s": 0.009, "p": 0.065}, "isotropic_a_MHz": {"HSE06": 25.4, "DD-PBE0": 24.6, "r²SCAN": 27.9, "PBEsol": 22.1, "PBEsol on the mesh": 22.4}, "core's_part_of_a_in_HSE06_MHz": -4.62, "axial_b_MHz": {"HSE06": 4.89, "DD-PBE0": 4.83, "r²SCAN": 5.07, "PBEsol": 4.47, "PBEsol on the mesh": 4.45}, "principal_values_in_HSE06_MHz": [35.2, 20.6, 20.4], "axis_of_b_in_HSE06": "0.70 -0.09 0.71", "quadrupole_coupling_eQVzz/h_MHz": {"HSE06": 0.46, "DD-PBE0": 0.45, "r²SCAN": 0.45, "PBEsol": 0.42, "PBEsol on the mesh": 0.43}, "η_in_HSE06": 0.48}, {"nucleus": "⁶⁹Ga", "count": 2, "place_Å": "-1.63 0.33 -4.50", "from_the_nearest_atom_with_the_most_spin_Å": 4.63, "neighbours": "4 N at 1.92 to 1.96 Å", "spin_on_each_atom": {"HSE06": 0.008, "DD-PBE0": 0.008, "r²SCAN": 0.008, "PBEsol": 0.009, "PBEsol on the mesh": 0.009}, "spin_in_its_sphere_in_HSE06": {"s": 0.001, "p": 0.005, "d": 0.002}, "isotropic_a_MHz": {"HSE06": 22.0, "DD-PBE0": 24.1, "r²SCAN": 26.4, "PBEsol": 31.7, "PBEsol on the mesh": 33.4}, "axial_b_MHz": {"HSE06": 3.99, "DD-PBE0": 4.09, "r²SCAN": 4.32, "PBEsol": 4.35, "PBEsol on the mesh": 4.28}, "principal_values_in_HSE06_MHz": [30.0, 18.3, 17.8], "axis_of_b_in_HSE06": "-0.24 0.09 0.97", "quadrupole_coupling_eQVzz/h_MHz": {"HSE06": 12.7, "DD-PBE0": 12.6, "r²SCAN": 12.4, "PBEsol": 12.1, "PBEsol on the mesh": 12.2}, "η_in_HSE06": 0.9}, {"nucleus": "¹⁴N", "count": 2, "place_Å": "-1.64 0.33 2.90", "from_the_nearest_atom_with_the_most_spin_Å": 3.49, "neighbours": "4 Ga at 1.85 to 1.97 Å", "spin_on_each_atom": {"HSE06": 0.031, "DD-PBE0": 0.031, "r²SCAN": 0.033, "PBEsol": 0.031, "PBEsol on the mesh": 0.031}, "spin_in_its_sphere_in_HSE06": {"s": 0.003, "p": 0.019}, "isotropic_a_MHz": {"HSE06": 6.56, "DD-PBE0": 6.36, "r²SCAN": 7.47, "PBEsol": 5.79, "PBEsol on the mesh": 6.15}, "core's_part_of_a_in_HSE06_MHz": -1.43, "axial_b_MHz": {"HSE06": 1.56, "DD-PBE0": 1.55, "r²SCAN": 1.67, "PBEsol": 1.47, "PBEsol on the mesh": 1.46}, "principal_values_in_HSE06_MHz": [9.67, 5.03, 4.97], "axis_of_b_in_HSE06": "-0.49 0.23 0.84", "quadrupole_coupling_eQVzz/h_MHz": {"HSE06": 0.71, "DD-PBE0": 0.71, "r²SCAN": 0.69, "PBEsol": 0.66, "PBEsol on the mesh": 0.67}, "η_in_HSE06": 0.24}, {"nucleus": "¹⁴N", "count": 1, "place_Å": "0.00 -2.42 2.77", "from_the_nearest_atom_with_the_most_spin_Å": 4.21, "neighbours": "4 Ga at 1.89 to 1.97 Å", "spin_on_each_atom": {"HSE06": 0.014, "DD-PBE0": 0.015, "r²SCAN": 0.015, "PBEsol": 0.017, "PBEsol on the mesh": 0.017}, "spin_in_its_sphere_in_HSE06": {"s": 0.001, "p": 0.009}, "isotropic_a_MHz": {"HSE06": 3.44, "DD-PBE0": 3.54, "r²SCAN": 4.04, "PBEsol": 4.0, "PBEsol on the mesh": 4.31}, "core's_part_of_a_in_HSE06_MHz": -0.62, "axial_b_MHz": {"HSE06": 0.72, "DD-PBE0": 0.75, "r²SCAN": 0.8, "PBEsol": 0.81, "PBEsol on the mesh": 0.78}, "principal_values_in_HSE06_MHz": [4.89, 2.74, 2.7], "axis_of_b_in_HSE06": "0.00 -0.51 0.86", "quadrupole_coupling_eQVzz/h_MHz": {"HSE06": 0.56, "DD-PBE0": 0.55, "r²SCAN": 0.56, "PBEsol": 0.49, "PBEsol on the mesh": 0.49}, "η_in_HSE06": 0.87}], "agreement_between_methods": {"about": "Each is against HSE06. The overlap is 1 − Σ|s − s′|/Σ(|s| + |s′|) over all atoms, and is 1 where their spins are the same. The counts and the mean are over the shells above that have a principal value of 5 MHz or more in HSE06, and the mean is of the changes' sizes, in the principal value whose axis lies nearest to that of HSE06's largest.", "DD-PBE0": {"overlap_of_the_atoms'_spins": 0.99, "shells_with_the_same_sign_of_a": "7 of 7", "same_strongest_shell": true, "mean_change_in_the_largest_principal_value_percent": 4}, "r²SCAN": {"overlap_of_the_atoms'_spins": 0.97, "shells_with_the_same_sign_of_a": "7 of 7", "same_strongest_shell": true, "mean_change_in_the_largest_principal_value_percent": 14}, "PBEsol": {"overlap_of_the_atoms'_spins": 0.94, "shells_with_the_same_sign_of_a": "7 of 7", "same_strongest_shell": true, "mean_change_in_the_largest_principal_value_percent": 22}}, "host_crystal": {"space_group": "P6_3mc", "primitive_cell_Å": ["3.1839 0.0000 0.0000", "-1.5920 2.7574 0.0000", "0.0000 0.0000 5.1846"], "supercell_matrix": [[3, -1, 1], [-2, -3, 2], [1, -2, -2]], "nearest_image_Å": 12.6}, "run_times": ["a rough start in PBEsol or PBEsol+U, an HSE06 relaxation, and the couplings in HSE06 and then in the three other methods, and in PBEsol on a mesh, in VASP (156 atoms): 10,023 s on 32 vCPUs (AMD EPYC)."]}